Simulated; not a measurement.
{"formula": "PdF5", "space_group": "C2/c", "property": "effective masses", "method": {"name": "r²SCAN+rVV10 without spin–orbit coupling or phonons, as the bare bands' conductivity masses, averaged over each edge's carriers at 300 K", "program": "The DFT code and BoltzTraP2 26.3.1"}, "notes": ["A carrier's mass is the harmonic mean over directions.", "The distance to the next band is the least at one k-point, among the states within 0.1 eV of the edge.", "A density-of-states mass is that of one band with both spins which would hold as many carriers.", "The moments are held in their order, which a real crystal may have lost at 300 K. Another order, even of nearly the same energy, can halve or double a heavy mass.", "Coordinates of k are in the reciprocal axes of the conventional cell.", "The remaining notes are on the crystal's structure and ground state.", "Without a U, the gap in r²SCAN+rVV10 of a compound with moments on an open d shell can be several times too narrow.", "r²SCAN+rVV10 can choose the wrong magnetic order, or give one to a crystal that really has none."], "caution": "Some of these results are doubtful; see the notes after them.", "values": {"electron_mass_mₑ": 5.7, "electron_masses_by_direction_mₑ": {"at 7° from a": 2.8, "at 7° from the normal to the ab plane": 12, "along b": 12}, "electron_density_of_states_mass_mₑ": 11, "effective_density_of_conduction_states_at_300_K_per_cm3": 8.6e+20, "conduction_bottom_at": "near k = (0.34, 0.29, −0.47)", "distance_to_the_next_conduction_band_of_its_spin_eV": 0.0, "distance_to_the_conduction_bottom_of_the_other_spin_eV": 0.5, "hole_mass_mₑ": 6.8, "hole_masses_by_direction_mₑ": {"at 10° from a": 5.3, "at 10° from the normal to the ab plane": 7.5, "along b": 8.2}, "hole_density_of_states_mass_mₑ": 9.8, "effective_density_of_valence_states_at_300_K_per_cm3": 7.7e+20, "valence_top_at": "near k = (0.62, 0.45, 0)", "distance_to_the_next_valence_band_of_its_spin_eV": 0.0, "distance_to_the_valence_top_of_the_other_spin_eV": 0.19}, "structure": {"cell": {"a": 9.327, "b": 4.782, "c": 7.022, "beta": 112.01}, "sites": [["Pd", "4a", 0, 0, 0], ["F", "4e", 0, 0.1798, 0.25], ["F", "8f", 0.0941, 0.319, 0.9497], ["F", "8f", 0.1934, 0.1514, 0.6448]], "relaxed_in": "r²SCAN+rVV10", "starting_structure": "a calculated one from the Alexandria database"}, "ground_state": {"method": "r²SCAN+rVV10", "program": "dft", "energy_above_hull_meV_per_atom": 34, "magnetic_order": "ferromagnetic"}, "notes_on_the_results": {"notes": ["HSE06 puts the conduction bottom at Γ, so the electrons' masses may differ from these.", "HSE06 puts the valence top at zone-boundary point k = (0.5, 0.5, 0), so the holes' masses may differ from these.", "The gap of these bands, 0.18 eV, is well under HSE06's, 1.41, so their edges may be other states than the real ones, or have other shapes."], "on_the_method": {"known_error": "We have no test on magnets or on bands as narrow as its electrons' and holes', whose masses depend strongly on the functional, and whose real carriers often hop as small polarons."}}, "run_times": {"this_property": ["r²SCAN+rVV10 single point with band energies, 6 runs (12 atoms, 320 k-points, spin-polarised): from 13 s (bands at 55 k-points) to 28 s (bands at 320 k-points) on 16 vCPUs (AMD EPYC), summing to 1.9 min.", "BoltzTraP2, band interpolation and Boltzmann transport (12 atoms, 10 bands, 419 irreducible k-points): 11 s on 4 vCPUs (Intel Xeon).", "Together these used 31 vCPU-minutes."]}}